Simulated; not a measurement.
{"defect": "interstitial F", "place": "5.3 Å into the amorphous Al₂O₃ from interface 1, amorphous InGaZn₄O₇ under amorphous Al₂O₃", "stack": "amorphous Al₂O₃ on amorphous InGaZn₄O₇", "series": ["interstitial F in a stack of amorphous Al₂O₃ on amorphous InGaZn₄O₇, by its depth at interface 1, amorphous InGaZn₄O₇ under amorphous Al₂O₃"], "model": "The clean cell has 273 atoms and is 11.0 × 11.0 Å in the plane. It repeats 14 Å of amorphous InGaZn₄O₇ and 11 Å of amorphous Al₂O₃, with no vacuum. The periodic stack has 14 Å of amorphous InGaZn₄O₇ and 11 Å of amorphous Al₂O₃, with two abrupt interfaces and no hydrogen. Both glasses were melted and quenched together, with walls to keep their cations from mixing, on the learned potential NEP89, and then annealed on the learned potential PET-MAD, while a restraint kept the layers from polarising along the normal. This one was chosen from 10 that r²SCAN relaxed, by their energies, gaps, built-in fields and odd coordinations. r²SCAN aged it by keeping whichever of 490 local disturbances lowered it, and relaxed its atoms and its period at a fixed area. The disorder of so small a cell leaves a built-in field of about 0.6 V/nm in the amorphous Al₂O₃, in r²SCAN. It is one model of many possible local structures.", "method": "Plane-wave PAW DFT in our DFT code, with waves that fade out about a cutoff of 510 eV and end at 561, the one k-point (¼, ¼, ¼) and 0.01 eV of Gaussian smearing. The meta-GGA r²SCAN and the screened hybrid HSE06 each relaxed all the atoms, at a fixed lattice. The learned potential PET-MAD, which knows no charge, relaxed 74 starts near this site and proposed 32 forms. Rough neutral single points, and then the relaxed states' orbitals, suggested which charges could be stable with the Fermi level between about -0.2 and 4.1 eV on HSE06's scale below. No charge past ±4 was tried, nor past ±2 in a cell that differs from the clean one only by an O atom or an added H. r²SCAN relaxed the likeliest forms, and some that were built by rule, with the charge +1, 0 or −1. In each charge that it held, it also relaxed any new form among the lowest two that another learned potential found from those forms and 32 or more distortions. That search had two rounds, whose starts and forms are counted together, repeats included. The second had more and other distortions, and handed up to twice as many forms to r²SCAN. HSE06 relaxed the lowest of them and further starts, with the charge +1, 0 or −1. Each charge's lowest state was then solved again, in every functional, with a free spin and a search for lower electronic states. A charge counts only if it stays at the defect. Its periodic images are removed by this study's own solution of Komsa and Pasquarello's model, with a Gaussian charge and a fitted dipole between layers of calculated permittivity, lined up at the far atoms. As a check, HSE06 relaxed each state again in a cell of twice the area, without that search. A layer's band edges are calculated apart, in the same functional on a k-mesh, and lined up by the potential at its inner atoms. They are the bulk material's, and lack a thin layer's confinement, though a monolayer's are those of the lone sheet. A crystal's have r²SCAN's shift from spin–orbit coupling, which nothing else has, and a glass's lie in the tails of its bands. No energy has vibrations or temperature.", "known_errors": "Against 10 measured levels of dangling bonds at Si and SiC under SiO₂, HSE06 was 0.58 eV off on average (28% of the gap). That failed our check, as it did no better between like cases than predicting no change. On Si its +1/0 levels were on average 0.31 eV too low (28%), and its 0/−1 levels 0.13 eV too high (12%). On SiC those of a C adatom over a second-layer C, which may not be the measured centre, were 2.01 eV too high (62%). Against 46 measured levels of main-group defects in bulk crystals, placed in the middle of such stacks' channels, HSE06 gave a value for 43, and was 0.13 eV off on average (7% of the gap). That missed our marks, but beat predicting no change between like cases. Against 24 measured levels of transition metals placed likewise, HSE06 was 0.18 eV off on average (13% of the gap). That passed our check. Against 9 measured levels in insulators, which are less surely assigned, HSE06 gave a value for 7, and was 0.54 eV off on average (8% of the insulator's calculated gap), mostly too low. That missed our marks, but beat predicting no change between like cases. Against 36 measured valence offsets at insulators, HSE06 was 0.73 eV off on average (36% of their size), mostly too low. That missed our marks, but beat predicting no change between like cases. HSE06's isotropic hyperfine couplings were a median of 22% from 9 measured ones. That missed our marks, but beat predicting no change between like cases. A 4×4 k-mesh moved r²SCAN's formation energies of seven defects by up to 0.03 eV (about 1%) in a stack on Si that is 12 Å wide, and a Si vacancy's by 0.18 eV (about 5%) in one of 11 Å. The search for forms had one round unless the method says two, and it can miss a lower one, above all in a glass. After one round, a harder search put some charge over 0.1 eV lower in r²SCAN in 18 of 70 random defects, by 0.55 eV on average (19% of those formation energies) and up to 1.3. After two, a third round did so in 8 of 50 others, by 0.47 eV on average (23% of those formation energies) and up to 1.0. A state with fewer than two unpaired electrons had our DFT code's light search for lower electronic states, and its standard one lowered none of 180 such states. In 139 defects, VASP's r²SCAN levels on the same structures differed by 0.02 eV on average (0.8% of the first layer's HSE06 gap).", "notes": ["In HSE06 these atoms have left their sites in the clean stack, by up to 1.8 Å: in charge +1 and 0, O250. The energies and levels of such a charge include that rearrangement.", "In HSE06's charge +1 the stack's own anions have bonded to each other (O243–O250), which takes two holes. A level that makes such a bond may be the stack's own, and the search reaches it beside only some defects.", "The defect may have further levels in its own layer's wider gap, since a charge whose orbital lies in the bands of amorphous InGaZn₄O₇ can't be kept on it here.", "A level within about 1 eV of an edge of amorphous Al₂O₃ may be that of a carrier which the glass traps by itself, beside the defect.", "In charge −1 it lies 4.6 Å into the amorphous Al₂O₃ from interface 2, amorphous InGaZn₄O₇ over amorphous Al₂O₃.", "In the cell of twice the area, the stack rearranged far from the defect in charge −1, so that gives no check."], "conventions": "Edges, levels and orbitals count from each functional's own valence edge of amorphous InGaZn₄O₇, where that layer comes nearest to the defect. A formation energy has the Fermi level there, and exchanges atoms with F₂ molecules. Atoms keep their numbers in the clean stack. The near atoms' places count from the defect's centre, with z across the layers. Each is at its periodic image nearest that, so a bond may cross the cell's edge. An IAO charge is an atom's charge in our DFT code's intrinsic atomic orbitals. A distortion includes any shift of whole layers against each other, which so small a cell can exaggerate.", "band_edges_eV": {"HSE06": {"amorphous InGaZn₄O₇": {"valence": 0.0, "conduction": 2.47}, "amorphous Al₂O₃": {"valence": -0.15, "conduction": 5.29}}, "HISS": {"amorphous InGaZn₄O₇": {"valence": 0.0, "conduction": 3.4}, "amorphous Al₂O₃": {"valence": -0.24, "conduction": 6.26}}, "TASK": {"amorphous InGaZn₄O₇": {"valence": 0.0, "conduction": 2.25}, "amorphous Al₂O₃": {"valence": -0.3, "conduction": 5.82}}, "r²SCAN": {"amorphous InGaZn₄O₇": {"valence": 0.0, "conduction": 1.32}, "amorphous Al₂O₃": {"valence": -0.18, "conduction": 4.19}}}, "lowest held charges as the Fermi level rises through the gap of amorphous InGaZn₄O₇": {"HSE06": ["+1", "−1"], "HISS": ["+1", "−1"], "TASK": ["−1"], "r²SCAN": ["0", "−1"]}, "charge_transition_levels": [{"charges": "+1/0", "eV": {"HSE06": 0.99, "HISS": 1.44, "TASK": -0.06}, "against amorphous InGaZn₄O₇": {"in the gap": ["HSE06", "HISS"], "under the valence edge": ["TASK"]}, "in_HSE06": {"both_charges_can_be_the_lowest": false, "mass_weighted_distortion_angstrom_root_u": 8.5, "note": "The two charges differ in their bonds, so the distortion and any relaxation energy include that rebonding, which may have a barrier.", "from the edges of amorphous InGaZn₄O₇, eV": {"over_valence": 0.99, "under_conduction": 1.48}, "from the edges of amorphous Al₂O₃, eV": {"over_valence": 1.14, "under_conduction": 4.3}, "eV in a cell of twice the area": 0.85}}, {"charges": "+1/−1", "eV": {"HSE06": 0.97, "HISS": 1.44, "TASK": -0.14}, "against amorphous InGaZn₄O₇": {"in the gap": ["HSE06", "HISS"], "under the valence edge": ["TASK"]}, "in_HSE06": {"both_charges_can_be_the_lowest": true, "note": "The two charges differ in their bonds, so the distortion and any relaxation energy include that rebonding, which may have a barrier.", "from the edges of amorphous InGaZn₄O₇, eV": {"over_valence": 0.97, "under_conduction": 1.51}, "from the edges of amorphous Al₂O₃, eV": {"over_valence": 1.12, "under_conduction": 4.32}}}, {"charges": "0/−1", "eV": {"HSE06": 0.94, "HISS": 1.44, "TASK": -0.22, "r²SCAN": 0.13}, "against amorphous InGaZn₄O₇": {"in the gap": ["HSE06", "HISS", "r²SCAN"], "under the valence edge": ["TASK"]}, "in_HSE06": {"both_charges_can_be_the_lowest": false, "note": "The two charges differ in their bonds, so the distortion and any relaxation energy include that rebonding, which may have a barrier.", "from the edges of amorphous InGaZn₄O₇, eV": {"over_valence": 0.94, "under_conduction": 1.53}, "from the edges of amorphous Al₂O₃, eV": {"over_valence": 1.09, "under_conduction": 4.35}, "at the fixed atoms of charge 0": {"vertical_level_eV": 2.74, "relaxation_energy_eV": 1.8}}}], "U = E(q+1) + E(q−1) − 2E(q), in eV, by q": {"0": {"HSE06": -0.05, "HISS": 0.0, "TASK": -0.16}}, "charge_states": [{"charge": "+1", "formation_energy_eV": {"HSE06": -1.6, "HISS": -2.3}, "in_HSE06": {"net_spin_moment_mu_B": 0, "atoms": [{"atom": "F274", "bonds_angstrom": {"Al160": 1.813, "Al190": 1.853}, "bond_angles_degrees": [140.3], "iao_charge": -0.48}, {"atom": "Al174", "bonds_angstrom": {"O213": 1.739, "O246": 1.754, "O243": 1.761, "O211": 1.767}, "bond_angles_degrees": [94.1, 98.3, 100.8, 108.4, 119.1, 131.3], "iao_charge": 1.36, "iao_charge_in_the_clean_stack": 1.32}, {"atom": "O250", "bonds_angstrom": {"O243": 1.494, "Al171": 1.856, "Al160": 1.94}, "bond_angles_degrees": [69.1, 108.6, 121.1], "iao_charge": -0.43, "iao_charge_in_the_clean_stack": -0.88}, {"atom": "Al190", "bonds_angstrom": {"O263": 1.777, "O196": 1.787, "O272": 1.793, "F274": 1.853, "O238": 1.922}, "iao_charge": 1.35, "iao_charge_in_the_clean_stack": 1.33}, {"atom": "Al194", "bonds_angstrom": {"O209": 1.752, "O232": 1.762, "O70": 1.768, "O211": 1.8}, "bond_angles_degrees": [97.5, 97.8, 103.6, 111.3, 120.9, 126.6], "iao_charge": 1.37, "iao_charge_in_the_clean_stack": 1.32}, {"atom": "O243", "bonds_angstrom": {"O250": 1.494, "Al174": 1.761, "Al171": 1.923}, "bond_angles_degrees": [64.4, 97.3, 161.6], "iao_charge": -0.46, "iao_charge_in_the_clean_stack": -0.89}], "new_bonds_angstrom": {"Al160–F274": 1.81, "Al171–O250": 1.86, "Al190–F274": 1.85, "O243–O250": 1.49}, "broken_bonds_angstrom": {"Al174–O250": 2.45, "Al190–O250": 3.45, "Al194–O243": 3.01}, "largest_move_of_a_host_atom_angstrom": {"within 5 Å": 1.8, "beyond": 0.45}, "included_correction_for_periodic_images_eV": 0.06, "near_atoms_angstrom": {"F274": [-0.83, 0.22, 0.4], "Al190": [0.38, 0.03, 1.79], "O243": [0.05, -1.97, -0.13], "Al174": [0.53, -1.21, -1.65], "O73": [0.4, 1.85, -1.12], "O196": [1.95, -0.59, 1.21], "O250": [-1.42, -1.97, -0.37], "Al160": [-2.47, -0.36, -0.11], "O263": [0.2, 1.79, 1.9], "Al183": [-0.04, 2.68, 0.39], "Al162": [-0.93, 1.31, -2.22], "O246": [2.08, -0.41, -1.75], "O272": [-0.58, -1.38, 2.35], "O213": [-0.39, -0.28, -2.8], "O220": [-2.44, 0.92, -1.38], "Al171": [-1.02, -2.69, 1.29], "Al158": [3.2, -0.31, -0.08], "O238": [1.04, -0.09, 3.59], "O211": [0.58, -2.66, -2.66], "Al194": [0.7, -4.3, -1.94], "O232": [-0.72, -4.68, -0.95], "O209": [2.03, -4.93, -0.99], "O70": [1.03, -5.19, -3.43]}}, "change of HSE06's formation energy in a cell of twice the area, eV": 0.12}, {"charge": "0", "formation_energy_eV": {"HSE06": -0.61, "HISS": -0.86, "r²SCAN": -0.93}, "in_HSE06": {"net_spin_moment_mu_B": 1, "atoms": [{"atom": "F274", "bonds_angstrom": {"Al190": 1.797, "Al174": 1.872}, "bond_angles_degrees": [131.2], "iao_charge": -0.48}, {"atom": "O243", "bonds_angstrom": {"Al174": 1.877, "Al171": 1.964, "Al194": 2.127}, "bond_angles_degrees": [92.6, 106.6, 117.3], "iao_charge": -0.49, "iao_charge_in_the_clean_stack": -0.89}, {"atom": "Al190", "bonds_angstrom": {"O196": 1.755, "O263": 1.763, "O272": 1.776, "F274": 1.797, "O238": 1.943}, "iao_charge": 1.35, "iao_charge_in_the_clean_stack": 1.33}, {"atom": "O250", "bonds_angstrom": {"Al160": 1.778, "Al171": 1.856, "Al174": 1.969}, "bond_angles_degrees": [107.3, 113.6, 114.2], "iao_charge": -0.81, "iao_charge_in_the_clean_stack": -0.88}], "new_bonds_angstrom": {"Al171–O250": 1.86, "Al174–F274": 1.87, "Al190–F274": 1.8}, "broken_bonds_angstrom": {"Al190–O250": 3.44}, "largest_move_of_a_host_atom_angstrom": {"within 5 Å": 1.67, "beyond": 0.17}, "hirshfeld_spins": {"O243": 0.72, "O250": 0.18}, "hyperfine_couplings_MHz": [{"atom": "O243", "isotope": "O-17", "isotropic": -42.2, "principal_values": [-286.6, 79.8, 80.3]}, {"atom": "O250", "isotope": "O-17", "isotropic": -58.7, "principal_values": [-124.1, -26.1, -25.9]}, {"atom": "Al174", "isotope": "Al-27", "isotropic": -36.0, "principal_values": [-38.4, -38.0, -31.7]}, {"atom": "Al171", "isotope": "Al-27", "isotropic": -30.6, "principal_values": [-32.5, -31.5, -27.8]}], "localised_orbitals": [{"eV": 2.18, "spin": "down", "filling": 0.0, "share_on_the_near_atoms": 0.92, "largest_shares": {"O243": 0.69, "O250": 0.17}}], "included_correction_for_periodic_images_eV": 0.0, "near_atoms_angstrom": {"F274": [0.0, 0.0, 0.0], "Al190": [0.54, -0.01, 1.71], "Al174": [0.28, -1.23, -1.38], "O250": [-1.38, -1.82, -0.49], "O73": [0.42, 2.04, -1.19], "O263": [0.18, 1.71, 1.83], "O196": [2.12, -0.63, 1.27], "O272": [-0.52, -1.35, 2.2], "Al160": [-2.58, -0.53, -0.26], "O246": [2.0, -0.54, -1.66], "O243": [0.64, -2.61, -0.16], "Al183": [-0.03, 2.7, 0.37], "Al162": [-0.9, 1.35, -2.21], "O213": [-0.38, -0.24, -2.8], "O220": [-2.39, 0.91, -1.32], "Al171": [-0.88, -2.67, 1.08], "Al158": [3.18, -0.35, -0.14], "O238": [1.09, -0.11, 3.57], "Al194": [0.71, -4.08, -1.7]}}, "change of HSE06's formation energy in a cell of twice the area, eV": -0.02}, {"charge": "−1", "formation_energy_eV": {"HSE06": 0.33, "HISS": 0.58, "r²SCAN": -0.81}, "in_HSE06": {"net_spin_moment_mu_B": 0, "atoms": [{"atom": "F274", "bonds_angstrom": {"Al183": 1.685}, "iao_charge": -0.56}, {"atom": "Zn43", "bonds_angstrom": {"O95": 1.881, "O217": 1.904, "O117": 2.141, "O141": 2.206, "O235": 2.231}, "iao_charge": 1.5, "iao_charge_in_the_clean_stack": 1.5}, {"atom": "O89", "bonds_angstrom": {"Zn47": 1.961, "Zn50": 1.977, "Zn37": 2.019, "Zn39": 2.098}, "bond_angles_degrees": [95.6, 99.6, 109.4, 110.1, 116.1, 122.0], "iao_charge": -1.41, "iao_charge_in_the_clean_stack": -1.41}, {"atom": "Al183", "bonds_angstrom": {"F274": 1.685, "O225": 1.755, "O263": 1.766, "O73": 1.79}, "bond_angles_degrees": [94.3, 95.0, 109.0, 112.0, 119.2, 127.0], "iao_charge": 1.4, "iao_charge_in_the_clean_stack": 1.36}, {"atom": "O199", "bonds_angstrom": {"Al193": 1.787, "Al176": 1.846, "Al160": 2.008}, "bond_angles_degrees": [109.8, 122.7, 125.6], "iao_charge": -0.89, "iao_charge_in_the_clean_stack": -0.88}], "new_bonds_angstrom": {"Zn43–O235": 2.23, "Al160–O199": 2.01, "Al183–F274": 1.69}, "broken_bonds_angstrom": {"Zn43–O89": 2.7, "Al183–O199": 3.3}, "largest_move_of_a_host_atom_angstrom": {"within 5 Å": 0.99, "beyond": 0.46}, "included_correction_for_periodic_images_eV": 0.1, "near_atoms_angstrom": {"O250": [-0.73, -0.29, -0.09], "Al190": [0.27, -0.18, 1.43], "Al174": [0.24, -1.25, -1.39], "O73": [0.66, 1.89, -1.04], "O263": [-0.03, 1.54, 1.75], "O196": [1.97, -0.59, 1.17], "Al160": [-2.48, 0.25, 0.07], "Al162": [-0.77, 1.36, -2.08], "O246": [1.95, -0.64, -1.64], "O243": [0.23, -2.65, -0.25], "Al183": [0.91, 2.52, 0.62], "O272": [-0.52, -1.52, 2.26], "O213": [-0.34, -0.23, -2.81], "O220": [-2.43, 1.1, -1.52], "Al158": [3.17, -0.41, -0.17], "Al171": [-0.76, -2.89, 1.19], "O199": [-2.36, 2.11, 0.82], "Al193": [-1.62, 2.06, 2.44], "F274": [2.32, 2.45, 1.53], "O225": [0.77, 4.27, 0.69], "Al176": [-3.29, 3.54, 0.1], "O217": [-3.91, -3.65, 4.78], "O235": [-3.5, 4.63, 4.79], "O141": [-2.61, -2.75, 6.88], "Zn43": [-3.42, -4.72, 6.28], "Zn39": [4.74, -3.63, 6.65], "O95": [-2.8, 5.09, 7.6], "Zn37": [-3.46, -2.66, 8.69], "O117": [-5.45, -5.35, 6.05], "O89": [-5.0, -3.91, 8.31], "Zn50": [-4.46, 5.23, 8.69], "Zn47": [4.67, -3.8, 9.75]}}, "higher_forms_without_the_electronic_search": {"HSE06": [{"eV_higher": 0.14, "net_spin_moment_mu_B": 0, "new_bonds_angstrom": {"Al171–O250": 1.86, "Al174–F274": 1.87, "Al190–F274": 1.77}, "broken_bonds_angstrom": {"Zn43–O89": 2.61, "Al190–O250": 3.43}}], "r²SCAN": [{"eV_higher": 0.19, "net_spin_moment_mu_B": 0, "new_bonds_angstrom": {"Al171–O250": 1.87, "Al174–F274": 1.87, "Al190–F274": 1.77}, "broken_bonds_angstrom": {"Al190–O250": 3.43}}, {"eV_higher": 0.26, "net_spin_moment_mu_B": 0, "new_bonds_angstrom": {"Ga4–O73": 1.85, "O70–Al164": 2.01, "O73–Al188": 1.97, "O87–Al192": 1.99, "O101–Al186": 1.9, "Al162–O203": 1.95, "Al183–F274": 1.66}, "broken_bonds_angstrom": {"Zn62–O239": 2.86, "O73–Al181": 2.99, "O73–Al183": 4.48, "O101–Al149": 2.9}}, {"eV_higher": 0.46, "net_spin_moment_mu_B": 0, "new_bonds_angstrom": {"Al160–F274": 1.97, "Al171–O250": 1.87, "Al190–F274": 1.8}, "broken_bonds_angstrom": {"Zn43–O89": 2.64, "Al190–O250": 3.42}}, {"eV_higher": 0.55, "net_spin_moment_mu_B": 0, "new_bonds_angstrom": {"O87–Al192": 1.97, "O101–Al186": 2.08, "Al148–O246": 1.85, "Al158–F274": 2.1, "Al174–F274": 1.82, "Al190–F274": 1.94}, "broken_bonds_angstrom": {"O101–Al149": 2.81, "Al158–O246": 3.26, "Al190–O238": 2.93}}]}}], "charges_tried_and_not_held": {"r²SCAN": {"+1": "the charge or a change of bonds went elsewhere in the stack"}}, "agreement_of_the_functionals": {"formation_energies_of_one_sign": "2 of 3"}, "run_times": ["r²SCAN relaxation in our DFT code (273 atoms): 41 s on 16 vCPUs (AMD EPYC).", "search of the defect's forms with the learned potential PET-MAD, 2 runs (274 atoms): 311 to 576 s each on 16 vCPUs (AMD EPYC, Intel Xeon).", "r²SCAN single point with a search for lower states in our DFT code (273 atoms): 156 s on 16 vCPUs (AMD EPYC).", "r²SCAN rough single points on the proposed forms in our DFT code, 8 runs (274 atoms): 123 to 413 s each on 16 vCPUs (AMD EPYC, AMD EPYC 9755, Intel Xeon).", "r²SCAN relaxation in our DFT code, 20 runs (273 to 274 atoms): 13 to 28 s each on one H100.", "relaxations with a learned potential, and not DFT, 4 runs (274 atoms): 6 to 21 s each on one shared H100.", "r²SCAN single point with a search for lower states in our DFT code, 2 runs (274 atoms): 13 to 16 s each on one H100.", "HSE06 relaxation in our DFT code (273 atoms): 400 s on 16 vCPUs (AMD EPYC).", "HSE06 single point with a search for lower states in our DFT code (273 atoms): 607 s on 32 vCPUs (AMD EPYC).", "HSE06 relaxation in our DFT code, 7 runs (274 to 547 atoms): 19 to 108 s each on one H100.", "HSE06 single point with a search for lower states in our DFT code, 4 runs (274 atoms): 39 to 112 s each on one H100.", "HISS single point with a search for lower states in our DFT code, 3 runs (274 atoms): 57 to 62 s each on one H100.", "HISS single point with a search for lower states in our DFT code (273 atoms): 625 s on 32 vCPUs (AMD EPYC).", "TASK single point with a search for lower states in our DFT code, 3 runs (274 atoms): 15 to 19 s each on one H100.", "TASK single point with a search for lower states in our DFT code (273 atoms): 135 s on 16 vCPUs (AMD EPYC).", "HSE06 relaxation in our DFT code (546 atoms): 30 s on one H200."]}